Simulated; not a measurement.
{"formula": "Ti2Se", "space_group": "Pnnm", "property": "Bader charges", "method": {"name": "r²SCAN, with Bader's analysis of the density", "program": "our DFT code", "known_error": "In our tests on over 100 crystals, our DFT code's and VASP's mean charges of an element differed by 0.01 e in the median, and by about 0.3 e at most, in perchlorates, where our DFT code's match a calculation with all the electrons."}, "notes": ["Sites are numbered by element in the order of the structure's list, and are given only where an element's atoms differ by 0.05 e or more.", "A Bader charge is not an oxidation state: in a salt it's usually smaller, and in an alloy it also counts how the atoms share the space.", "Our own script averages the atoms' charges, and gives any maximum of the density on a bond between two like atoms of a non-metal or metalloid to those atoms.", "Electrons between the atoms, as in an electride, count as an atom's unless the density has a maximum there."], "caution": "The crystal's structure or ground state is in some doubt; see the notes after the results.", "values": {"mean_charges_e": {"Ti": 0.81, "Se": -1.62}, "charges_of_unlike_sites_e": {"Ti1": 0.64, "Ti2": 0.55, "Ti3": 1.02, "Ti4": 0.81, "Ti5": 0.79, "Ti6": 1.03, "Se1": -1.6, "Se2": -1.51, "Se3": -1.74}, "mean_basin_volumes_Å3": {"Ti": 13.3, "Se": 22.2}}, "structure": {"cell": {"a": 11.722, "b": 14.488, "c": 3.439}, "sites": [["Ti", "4g", 0.0291, 0.1086, 0], ["Ti", "4g", 0.0867, 0.5765, 0], ["Ti", "4g", 0.3129, 0.7055, 0], ["Ti", "4g", 0.3554, 0.4795, 0], ["Ti", "4g", 0.3861, 0.9257, 0], ["Ti", "4g", 0.4069, 0.2382, 0], ["Se", "4g", 0.0662, 0.294, 0], ["Se", "4g", 0.1878, 0.8501, 0], ["Se", "4g", 0.2544, 0.0863, 0]], "relaxed_in": "r²SCAN", "starting_structure": "a measured one from the Crystallography Open Database"}, "ground_state": {"method": "r²SCAN", "program": "our DFT code", "energy_above_hull_meV_per_atom": 0, "magnetic_order": "antiferromagnetic", "kind_of_order_is_decided_in_this_method": false}, "notes_on_the_results": {"notes": ["The remaining notes are on the crystal's structure and ground state.", "The magnetic order is undecided, since the lowest states are too close to rank with confidence. Only some starts reach its moments, and DFT often gives such a metal moments that the real one lacks, so this one's may not be real."]}, "run_times": {"this_property": ["Our DFT code, r²SCAN single point with Bader charges (72 atoms, 90 k-points, spin-polarised): 58 min on 16 vCPUs (AMD EPYC)."]}}